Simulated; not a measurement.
{"formula": "K2MgZrSe4", "space_group": "P2/m", "property": "electric field gradients and quadrupole couplings", "method": {"name": "r²SCAN+rVV10", "program": "dft", "known_error": "In our tests on 74 crystals, 83 quadrupole couplings of various elements lay typically 10% from the measured ones, and within 25% four times in five, though small ones can be far off."}, "notes": ["The gradients are for atoms at rest. Vzz is the tensor's principal value of largest size. A coupling is the size of eQVzz/h, for the isotope's tabulated quadrupole moment Q (Stone, IAEA, INDC(NDS)-0833, 2021). A site's number counts its element's sites in the structure's order.", "The remaining notes are on the crystal's structure and ground state.", "The gap in r²SCAN+rVV10 is typically 20 to 30% too narrow, by our tests."], "values": {"sites": {"K1": {"Vzz_1e21_V_per_m2": -1.82, "asymmetry": 0.19, "isotope": "39K", "quadrupole_coupling_size_MHz": 2.65, "highest_NQR_line_MHz": 1.33}, "K2": {"Vzz_1e21_V_per_m2": -2.15, "asymmetry": 0.06, "isotope": "39K", "quadrupole_coupling_size_MHz": 3.14, "highest_NQR_line_MHz": 1.57}, "Mg": {"Vzz_1e21_V_per_m2": 0.66, "asymmetry": 0.15, "Vzz_axis": "towards a neighbouring Se", "isotope": "25Mg", "quadrupole_coupling_size_MHz": 3.2, "highest_NQR_line_MHz": 0.955}, "Zr": {"Vzz_1e21_V_per_m2": -4.86, "asymmetry": 0.01, "isotope": "91Zr", "quadrupole_coupling_size_MHz": 20.7, "highest_NQR_line_MHz": 6.2}, "Se1": {"Vzz_1e21_V_per_m2": 1.42, "asymmetry": 0.14}, "Se2": {"Vzz_1e21_V_per_m2": -5.77, "asymmetry": 0.42}}}, "structure": {"cell": {"a": 6.924, "b": 3.983, "c": 7.846, "beta": 107.21}, "sites": [["K", "1a", 0, 0, 0], ["K", "1e", 0.5, 0.5, 0], ["Mg", "1f", 0, 0.5, 0.5], ["Zr", "1g", 0.5, 0, 0.5], ["Se", "2m", 0.2379, 0, 0.6943], ["Se", "2n", 0.2732, 0.5, 0.2991]], "relaxed_in": "r²SCAN+rVV10", "starting_structure": "a calculated one from the Alexandria database"}, "ground_state": {"method": "r²SCAN+rVV10", "program": "dft", "energy_above_hull_meV_per_atom": 0, "magnetic_order": "none"}, "run_times": {"this_property": ["r²SCAN+rVV10 single point with electric field gradients (8 atoms, 200 k-points): 30 s on 4 vCPUs (Intel Xeon)."]}}